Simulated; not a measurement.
{"material": "amorphous SiO₂/largely crystalline HfO₂ with an oxide layer of 50% Na and 50% Zr", "family": "dipole layers between amorphous silica and largely crystalline hafnia", "design": {"dopant": "Zr", "codopant": "Na", "share": 50}, "added_cations_1e14_per_cm2": {"Na": 3.63, "Zr": 3.63}, "method": "Learned potentials made this structure. NEP89 quenched the two films, and PET-MAD relaxed them, and then, with every mass set to 25 u, melted the middle of the stack at 5000 K, held it at 3200 K for 4.5 ps, cooled it to 1400 K in 9 ps and then to 100 K, and relaxed it. r²SCAN at 500 eV (PAW, Γ point, dipole correction) then relaxed it for up to 12 steps, towards 0.12 eV/Å. Atoms tagged 0 stayed where the potentials put them, and those tagged 2 moved as one body. The undoped stacks' and crystalline oxides' values were calculated beforehand in the DFT code, with the same PAW files. A threshold shift is the vacuum step of a blank, which is the same stack with a layer of HfO₂, less this stack's.", "check_against_measurements": "This method missed its check: for six elements, differences between mean shifts were 0.32 V off, where 0.25 was allowed and predicting no change gives 0.44. That supports a large change's direction, and not its size. The other quantities are unchecked. No measured shift was compared for Na. No measured shift was compared for Zr.", "limits": "There is no silicon channel, gate metal or fixed charge, and the layer was put at the interface by hand. The potentials have no explicit long-range electrostatics. PET-MAD's energies favour large dipoles more than r²SCAN's do, so it probably exaggerates differences between layers. The slab's free faces can set its gap. The melt's height is fixed by an assumed volume for each oxide, which the added thickness mostly repeats.", "note": "This is one small glass. Its step scatters from glass to glass by 0.6 to 1.2 V, depending on the layer, so only the mean of many is a prediction. A state's shares are as the DFT code divides it among the atoms, and another division would give other shares.", "zero_of_the_shifts": "The blank only adds HfO₂ to HfO₂, which should shift nothing, yet its vacuum step lies 0.26 ± 0.05 V from that of the stack with no layer, for an unknown cause. So the zero of these shifts is unsure by about that much, and those from the blank were mostly more negative than the measured ones.", "threshold_shift_of_all_cells_V": {"mean": -0.966, "standard_error": 0.083, "cells": 127, "mean_from_the_stack_with_no_layer": -0.701}, "r2SCAN": {"vacuum_step_hafnia_less_silica_eV": -1.406, "slab_gap_eV": 3.995, "highest_filled_state_shares": {"Si": 0.03, "O": 0.96, "Hf": 0.0, "Na": 0.0, "Zr": 0.01}, "lowest_empty_state_shares": {"Si": 0.0, "O": 0.38, "Hf": 0.61, "Na": 0.0, "Zr": 0.01}, "threshold_shift_V": -0.899, "largest_force_left_eV_per_angstrom": 0.106, "dopants": {"Na": {"effective_coordination_number": 4.6, "oxygen_bond_angstrom": 2.392, "share_of_its_oxygens_on_Si": 0.65, "share_of_its_oxygens_on_Hf": 0.5}, "Zr": {"effective_coordination_number": 5.15, "oxygen_bond_angstrom": 2.065, "share_of_its_oxygens_on_Si": 0.5, "share_of_its_oxygens_on_Hf": 0.55}}, "Si_O_Si_bridges": 41, "oxygens_on_one_Si": 14, "O_O_bonds": 0}, "structure_from_the_learned_potentials": {"cell_angstrom": [10.5, 10.5, 29.0], "elements": "Si O Si Si Si O O Si O O Si O O O O O Si O Si O O O O Si O Si Si O O O O Si O O O Si Si Si O O O Si Si Si Si O Si O O O O O O Si O O Si O O O O O O O O O Si O O Si O O Hf Hf O O O O Hf O Hf O O O O O O O Hf O O O O Hf Hf O O O Hf Hf O O Hf Hf O O O Hf O O O O O O O Hf Hf O Hf O O O O O O O O Hf O Hf O Hf Hf O O Hf O Hf O Hf O Hf Hf O O O Na Na Na O Zr O O O Zr Zr O O Zr O Na O", "tags": "000101000001100001110101011000110100001110110110101011000011010011101011212221211122111211212222122122212211221122212211112211121211211221221111111111111111111111", "positions_angstrom": [[4.517, 4.554, 6.31], [3.075, 4.313, 7.004], [4.161, 9.939, 6.327], [9.071, 0.552, 17.291], [8.043, 7.101, 6.393], [4.157, 0.517, 10.357], [4.951, 3.144, 5.654], [3.866, 0.668, 8.808], [1.1, 3.578, 8.67], [8.564, 9.489, 8.759], [5.426, 1.963, 6.671], [10.012, 0.525, 10.502], [10.158, 2.091, 12.691], [9.339, 2.092, 8.398], [1.422, 2.11, 6.563], [8.844, 5.83, 5.796], [1.598, 0.598, 7.144], [5.644, 9.522, 12.478], [3.29, 0.636, 11.715], [8.046, 9.87, 11.484], [9.036, 8.365, 6.455], [5.262, 1.176, 14.652], [6.899, 2.22, 7.236], [1.528, 5.875, 13.174], [2.257, 0.732, 8.622], [5.743, 6.651, 11.193], [9.131, 9.674, 10.276], [7.51, 6.721, 7.89], [4.508, 1.939, 8.025], [8.569, 0.456, 6.502], [1.455, 7.392, 12.458], [0.055, 8.19, 12.191], [5.689, 4.797, 7.417], [4.694, 3.657, 14.108], [2.621, 10.382, 6.108], [6.006, 6.187, 8.189], [9.541, 4.578, 6.512], [8.461, 1.982, 7.017], [7.052, 7.604, 11.197], [5.681, 5.898, 9.754], [10.123, 8.424, 10.634], [9.264, 9.726, 7.291], [4.168, 2.169, 14.024], [4.328, 8.573, 12.66], [1.624, 3.633, 7.117], [1.778, 1.134, 11.53], [0.263, 0.751, 11.92], [5.227, 0.574, 5.856], [7.746, 0.285, 16.406], [0.638, 4.596, 6.253], [0.652, 4.674, 12.487], [5.017, 7.252, 7.468], [9.055, 1.85, 18.215], [7.1, 8.842, 12.305], [9.304, 4.631, 8.146], [4.519, 5.859, 5.319], [5.155, 7.275, 5.842], [0.322, 10.137, 7.336], [8.931, 5.629, 15.353], [3.169, 9.729, 12.517], [6.736, 7.377, 5.458], [4.395, 7.551, 11.376], [4.384, 8.617, 5.421], [4.37, 9.854, 7.967], [0.229, 9.796, 12.758], [9.729, 3.586, 10.578], [9.906, 3.695, 12.177], [8.979, 3.137, 5.995], [7.413, 8.179, 13.72], [10.008, 3.449, 9.03], [4.068, 1.852, 12.428], [9.537, 7.171, 12.874], [3.751, 3.003, 22.161], [1.657, 6.325, 19.467], [8.994, 1.592, 21.675], [3.753, 1.631, 23.635], [2.003, 4.121, 21.858], [6.68, 0.158, 19.158], [0.252, 3.006, 22.156], [3.75, 0.342, 19.384], [5.517, 1.686, 19.586], [3.77, 5.14, 16.201], [5.499, 1.592, 21.675], [3.748, 6.89, 23.606], [5.039, 2.396, 17.738], [0.162, 8.018, 19.975], [7.167, 3.178, 16.09], [2.006, 9.377, 21.847], [5.858, 6.342, 19.495], [2.228, 9.822, 16.739], [7.251, 4.451, 23.679], [10.377, 5.362, 19.874], [3.748, 4.448, 23.681], [0.254, 8.261, 22.127], [5.499, 5.599, 23.244], [9.0, 4.118, 21.864], [2.399, 8.069, 18.682], [3.757, 9.687, 23.665], [9.004, 0.336, 23.252], [6.139, 1.494, 16.328], [5.499, 4.119, 21.869], [0.253, 4.451, 23.674], [7.254, 8.257, 22.131], [3.731, 4.269, 17.961], [0.25, 6.891, 23.599], [5.497, 6.846, 21.653], [3.746, 2.895, 20.025], [9.013, 6.804, 19.349], [5.508, 9.375, 21.85], [2.003, 6.85, 21.648], [2.367, 2.458, 17.734], [0.39, 3.366, 15.798], [7.248, 1.633, 23.636], [0.255, 9.688, 23.665], [0.253, 1.632, 23.626], [9.036, 3.624, 19.415], [3.755, 8.258, 22.128], [7.248, 6.891, 23.607], [7.326, 5.11, 16.685], [5.154, 8.062, 18.644], [7.196, 2.805, 20.038], [6.409, 5.907, 15.086], [8.995, 6.847, 21.649], [7.258, 9.688, 23.67], [5.719, 4.976, 18.011], [3.734, 5.708, 19.498], [9.05, 9.568, 18.097], [2.003, 5.599, 23.237], [1.186, 6.096, 14.763], [7.248, 3.004, 22.162], [0.33, 2.793, 20.053], [6.901, 9.048, 18.003], [9.001, 5.598, 23.24], [9.108, 4.658, 17.703], [7.521, 7.032, 17.724], [5.506, 0.336, 23.254], [2.007, 1.594, 21.673], [0.24, 5.338, 16.38], [9.003, 9.376, 21.848], [2.006, 0.337, 23.251], [5.377, 9.97, 16.919], [2.007, 1.674, 19.594], [3.774, 9.45, 18.0], [7.361, 8.048, 19.987], [8.599, 4.272, 12.893], [2.719, 1.78, 14.665], [8.88, 2.815, 14.694], [8.99, 0.221, 20.018], [2.117, 8.873, 14.518], [3.037, 5.394, 12.97], [7.936, 6.174, 13.628], [7.649, 5.357, 19.842], [10.404, 0.391, 16.378], [0.004, 7.069, 17.63], [1.434, 1.771, 16.144], [0.678, 9.051, 17.981], [0.893, 0.123, 19.16], [1.752, 5.054, 17.89], [4.46, 5.66, 14.436], [4.123, 7.762, 14.03], [4.328, 4.012, 11.662], [5.932, 5.676, 12.474]]}, "structure_after_r2SCAN": {"cell_angstrom": [10.5, 10.5, 29.0], "elements": "Si O Si Si Si O O Si O O Si O O O O O Si O Si O O O O Si O Si Si O O O O Si O O O Si Si Si O O O Si Si Si Si O Si O O O O O O Si O O Si O O O O O O O O O Si O O Si O O Hf Hf O O O O Hf O Hf O O O O O O O Hf O O O O Hf Hf O O O Hf Hf O O Hf Hf O O O Hf O O O O O O O Hf Hf O Hf O O O O O O O O Hf O Hf O Hf Hf O O Hf O Hf O Hf O Hf Hf O O O Na Na Na O Zr O O O Zr Zr O O Zr O Na O", "tags": "000101000001100001110101011000110100001110110110101011000011010011101011212221211122111211212222122122212211221122212211112211121211211221221111111111111111111111", "positions_angstrom": [[4.517, 4.554, 6.31], [3.075, 4.313, 7.004], [4.161, 9.939, 6.327], [9.38, 0.762, 17.333], [8.043, 7.101, 6.393], [4.197, 0.508, 10.349], [4.951, 3.144, 5.654], [3.866, 0.668, 8.808], [1.1, 3.578, 8.67], [8.564, 9.489, 8.759], [5.426, 1.963, 6.671], [10.159, 0.542, 10.45], [10.279, 2.114, 12.665], [9.339, 2.092, 8.398], [1.422, 2.11, 6.563], [8.844, 5.83, 5.796], [1.598, 0.598, 7.144], [5.756, 9.604, 12.488], [3.415, 0.676, 11.752], [8.173, 9.966, 11.462], [9.036, 8.365, 6.455], [5.561, 1.324, 14.675], [6.899, 2.22, 7.236], [1.702, 5.911, 13.144], [2.257, 0.732, 8.622], [5.853, 6.753, 11.166], [9.229, 9.711, 10.243], [7.51, 6.721, 7.89], [4.508, 1.939, 8.025], [8.569, 0.456, 6.502], [1.608, 7.395, 12.357], [0.208, 8.21, 12.126], [5.689, 4.797, 7.417], [5.024, 3.752, 13.953], [2.621, 10.382, 6.108], [6.006, 6.187, 8.189], [9.541, 4.578, 6.512], [8.461, 1.982, 7.017], [7.097, 7.776, 11.044], [5.711, 5.934, 9.763], [10.213, 8.448, 10.584], [9.264, 9.726, 7.291], [4.458, 2.273, 13.999], [4.455, 8.639, 12.694], [1.624, 3.633, 7.117], [1.909, 1.194, 11.567], [0.385, 0.776, 11.886], [5.227, 0.574, 5.856], [8.063, 0.524, 16.433], [0.638, 4.596, 6.253], [0.8, 4.692, 12.5], [5.017, 7.252, 7.468], [9.384, 2.059, 18.262], [7.204, 8.926, 12.234], [9.304, 4.631, 8.146], [4.519, 5.859, 5.319], [5.155, 7.275, 5.842], [0.322, 10.137, 7.336], [9.175, 5.793, 15.383], [3.282, 9.784, 12.583], [6.736, 7.377, 5.458], [4.495, 7.62, 11.409], [4.384, 8.617, 5.421], [4.37, 9.854, 7.967], [0.361, 9.81, 12.697], [9.79, 3.621, 10.589], [10.038, 3.724, 12.182], [8.979, 3.137, 5.995], [7.561, 8.211, 13.61], [10.008, 3.449, 9.03], [4.256, 1.866, 12.431], [9.706, 7.196, 12.832], [4.081, 3.217, 22.218], [1.986, 6.528, 19.516], [9.324, 1.806, 21.732], [4.083, 1.845, 23.692], [2.334, 4.335, 21.915], [6.999, 0.373, 19.212], [0.582, 3.221, 22.213], [4.07, 0.546, 19.458], [5.844, 1.894, 19.648], [4.06, 5.105, 16.163], [5.83, 1.807, 21.732], [4.079, 7.105, 23.663], [5.345, 2.575, 17.794], [0.478, 8.221, 20.016], [7.438, 3.36, 16.154], [2.336, 9.592, 21.904], [6.161, 6.541, 19.548], [2.539, 10.009, 16.792], [7.582, 4.666, 23.736], [10.697, 5.57, 19.907], [4.078, 4.663, 23.738], [0.585, 8.475, 22.184], [5.83, 5.813, 23.302], [9.33, 4.332, 21.921], [2.706, 8.272, 18.736], [4.087, 9.901, 23.722], [9.334, 0.551, 23.31], [6.415, 1.666, 16.364], [5.829, 4.333, 21.926], [0.584, 4.666, 23.73], [7.584, 8.472, 22.188], [4.026, 4.434, 18.019], [0.581, 7.105, 23.656], [5.827, 7.06, 21.71], [4.069, 3.112, 20.075], [9.326, 7.005, 19.396], [5.839, 9.59, 21.907], [2.334, 7.065, 21.706], [2.665, 2.658, 17.803], [0.674, 3.539, 15.883], [7.579, 1.847, 23.693], [0.586, 9.903, 23.722], [0.584, 1.846, 23.683], [9.362, 3.833, 19.47], [4.086, 8.473, 22.185], [7.579, 7.106, 23.664], [7.589, 5.294, 16.719], [5.457, 8.281, 18.742], [7.523, 3.012, 20.093], [6.623, 6.011, 15.11], [9.326, 7.062, 21.706], [7.588, 9.902, 23.727], [5.993, 5.183, 18.061], [4.035, 5.911, 19.55], [9.351, 9.79, 18.149], [2.333, 5.813, 23.294], [1.396, 6.212, 14.734], [7.579, 3.219, 22.219], [0.657, 3.001, 20.111], [7.211, 9.245, 18.078], [9.331, 5.813, 23.296], [9.391, 4.871, 17.757], [7.788, 7.224, 17.783], [5.837, 0.551, 23.311], [2.337, 1.809, 21.73], [0.497, 5.514, 16.422], [9.334, 9.59, 21.904], [2.337, 0.551, 23.308], [5.686, 10.156, 16.982], [2.329, 1.867, 19.663], [4.078, 9.652, 18.071], [7.69, 8.263, 20.04], [8.764, 4.309, 12.952], [3.028, 1.995, 14.726], [9.169, 2.934, 14.79], [9.313, 0.446, 20.073], [2.251, 8.852, 14.613], [3.213, 5.414, 12.968], [8.134, 6.23, 13.644], [7.959, 5.569, 19.901], [10.711, 0.589, 16.417], [0.294, 7.285, 17.644], [1.752, 1.957, 16.207], [0.977, 9.249, 18.031], [1.219, 0.329, 19.206], [2.07, 5.29, 17.903], [4.687, 5.708, 14.406], [4.28, 7.812, 14.057], [4.589, 4.068, 11.644], [6.147, 5.81, 12.449]]}, "run_times": ["melt and quench of 2 cells with the learned potential PET-MAD, 64 runs (162 atoms): 2,088 to 6,656 s each on 4 vCPUs (AMD EPYC, Intel Xeon).", "r²SCAN relaxation, 127 runs (162 atoms): 109 to 982 s each on 16 vCPUs (AMD EPYC, Intel Xeon).", "HSE06 single point, 4 runs (162 atoms): 477 to 1,001 s each on 16 vCPUs (AMD EPYC, Intel Xeon)."]}